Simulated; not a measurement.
{"formula": "PtSn2", "space_group": "Fm-3m", "property": "orbital make-up of the electronic states", "method": {"name": "r²SCAN, with Löwdin's projections of the states", "program": "our DFT code", "known_error": "In our tests on 61 crystals, our DFT code and VASP agreed within 0.05 eV on a centre and 1 point on a share nine times in ten, but another choice of orbitals often changes a share by 10 to 60% of itself, and typically moves a centre by 0.1 eV, or by 0.3 for an early metal's d and 0.7 for a metal's p."}, "notes": ["Our DFT code projects the states on free atoms' orbitals, made orthogonal by Löwdin's method, and our own script averages over energy, so counts and shares are approximate.", "A shell's centre is the mean energy of the middle 80% of its filled states, over all its element's atoms, and its marks are the means around their 10% and 90% points. Its count includes its share of the bonds, so a formally empty shell has one too.", "Energies are from the Fermi level, and states are counted down to −12 eV, or −17 for Sn 5s and Sn 5p. A shell may have gaps between its marks, so its centre is a mean and needn't be a level. Weight in a distant band can pull a mark far out, and the centre too.", "Densities of states are of both spins, and are converged to about 5%, except beside narrow peaks and in dips. Those at the Fermi level are averaged over about 0.1 eV, so beside a steep edge they take in its tail.", "The rest of the states lies in shells that aren't named, such as most elements' outer s, or in no orbital, as between the atoms. Most metals' empty p shells aren't projected on, so their neighbours' counts and shares take in part of that weight.", "These states are calculated without spin–orbit coupling, which would split Pt 5d and Sn 5p."], "values": {"filled_shells": {"Pt 5d": {"electrons_per_atom": 9.0, "centre_eV": -4.15, "lower_mark_eV": -5.9, "upper_mark_eV": -2.5}, "Sn 5s": {"electrons_per_atom": 1.5, "centre_eV": -7.7, "lower_mark_eV": -10.6, "upper_mark_eV": -1.9}, "Sn 5p": {"electrons_per_atom": 2.5, "centre_eV": -4.15, "lower_mark_eV": -8.5, "upper_mark_eV": -1.0}}, "states_at_the_fermi_level_per_eV_per_atom": 0.3, "mean_states_per_eV_per_atom_in_ranges_from_the_fermi_level": {"−1.5 to 0 eV": 0.32, "−0.3 to 0 eV": 0.29, "0 to 0.3 eV": 0.33, "0 to 1.5 eV": 0.42}, "shares_at_the_fermi_level_percent": {"Sn 5p": 47, "Pt 5d": 24, "Sn 5s": 23, "the rest": 6}, "states_at_the_fermi_level_per_eV_per_atom_of_its_element": {"Pt 5d": 0.22, "Sn 5s": 0.11, "Sn 5p": 0.21}}, "structure": {"cell": {"a": 6.48}, "sites": [["Pt", "4a", 0, 0, 0], ["Sn", "8c", 0.25, 0.25, 0.25]], "relaxed_in": "r²SCAN", "starting_structure": "a measured one from the Crystallography Open Database"}, "ground_state": {"method": "r²SCAN", "program": "our DFT code", "energy_above_hull_meV_per_atom": 0, "magnetic_order": "none"}, "notes_on_the_results": {"notes": ["Within 1.5 eV of the Fermi level the density of states, per eV and atom and averaged over about 0.1 eV, is highest (0.55) at +0.85 eV. Within 1.5 eV of the Fermi level it is lowest (0.21) at the upper end of that range."]}, "run_times": {"this_property": ["Our DFT code, r²SCAN single point with density of states (3 atoms, 10×10×10 k-mesh, 18×18×18 k-mesh for the density of states): 7 s on 4 vCPUs (AMD EPYC)."]}}